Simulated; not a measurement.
{"formula": "CaAl2Sb2O7", "space_group": "R32", "property": "lattice thermal conductivity", "of": {"temperature_K": 600}, "method": {"name": "the phonons' Boltzmann equation with three-phonon, four-phonon and isotope scattering, and wave-like tunnelling between branches, on forces from r²SCAN", "program": "The DFT code, phono3py 4.13 and FourPhonon 1.3, with our own scripts for the force constants", "known_error": "In our test of r²SCAN near 300 K on 44 crystals that are bonded in three dimensions, it lay typically 13% above single crystals' measured values and 50% above polycrystals', and one in ten was off by a factor of 2."}, "notes": ["The crystal is taken as perfectly ordered, and any mixing of its elements on one kind of site, as in a solid solution, would usually lower the conductivity, and greatly if their masses differ widely.", "The conductivity is a mean over directions, for the perfect lattice as it is at 0 K, whether or not that survives to this temperature.", "The force constants were fitted to the forces in 118 randomly displaced supercells, with Born charges found by perturbation theory with r²SCAN.", "The strongest bonds set the cubic forces' share, which says little of a loosely held atom.", "The carriers' medians are weighted by the heat that each mode carries, and that of the free path needn't be the product of the other two. These medians follow whichever modes still carry the heat, so more scattering can raise them.", "Branches are counted from the lowest at each wavevector.", "The phonons' mesh has 729 wavevectors, and a listed mode's share of the heat is that of all its equivalent wavevectors together. The modes nearest Γ also stand for the longer waves that the mesh misses, so their shares, and those of the lowest frequencies, depend on the mesh.", "Tunnelling between branches is in the conductivity, and is left out of the shares of the heat and of the medians.", "An element's sites are numbered in the order in which the structure lists them.", "Wavevectors q are in the reciprocal axes of the conventional cell.", "The values leave out spin–orbit coupling.", "The remaining notes are on the crystal's structure and ground state.", "The gap in r²SCAN is typically 20 to 30% too narrow, by our tests."], "values": {"conductivity_W_per_m_K": 2.6, "conductivity_by_axis_W_per_m_K": {"a": 2.8, "b": 2.8, "c": 2.2}, "isotopically_pure_conductivity_W_per_m_K": 2.6, "conductivity_in_100_nm_grains_W_per_m_K": 2.1, "conductivity_by_axis_within_one_100_nm_grain_W_per_m_K": {"a": 2.2, "b": 2.2, "c": 1.9}, "frequency_below_which_heat_is_carried_in_100_nm_grains_cm-1": {"50%": 61, "90%": 225}, "percent_of_heat_by_the_lowest_three_branches_in_100_nm_grains": 62, "lattice_thermal_diffusivity_mm2_per_s": 1.0, "isochoric_heat_capacity_MJ_per_m3_K": 2.49, "heat_carriers": {"median_free_path_nm": 14, "median_speed_km_per_s": 2.7, "median_lifetime_ps": 5.4, "percent_of_heat_capacity_that_carries_half_the_heat": 0.85}, "frequency_below_which_heat_is_carried_cm-1": {"50%": 49, "90%": 154}, "percent_of_heat_by_frequency_cm-1": {"0 to 100": 82, "100 to 200": 10, "200 to 300": 2, "300 to 400": 1, "400 to 500": 0, "500 to 600": 1, "over 600": 4}, "percent_of_heat_by_branch": {"1": 17, "2": 29, "3": 23, "4": 7, "5": 8, "6": 4, "7 to 36": 12}, "modes_that_carry_the_most_heat": [{"branch": 3, "at": "q = (1/9, 0, 0)", "equivalent_wavevectors": 6, "frequency_cm-1": 46, "speed_km_per_s": 5.4, "lifetime_ps": 17, "percent_of_heat": 8.5}, {"branch": 2, "at": "q = (1/9, 0, 0)", "equivalent_wavevectors": 6, "frequency_cm-1": 25, "speed_km_per_s": 3.0, "lifetime_ps": 32, "percent_of_heat": 5.0}, {"branch": 3, "at": "q = (0, 1/9, 1/3)", "equivalent_wavevectors": 6, "frequency_cm-1": 47, "speed_km_per_s": 5.0, "lifetime_ps": 11, "percent_of_heat": 3.8}, {"branch": 3, "at": "q = (1/9, 0, 1/3)", "equivalent_wavevectors": 6, "frequency_cm-1": 48, "speed_km_per_s": 5.0, "lifetime_ps": 9.5, "percent_of_heat": 3.3}, {"branch": 3, "at": "q = (0, 0, 1/3)", "equivalent_wavevectors": 2, "frequency_cm-1": 26, "speed_km_per_s": 5.3, "lifetime_ps": 26, "percent_of_heat": 2.4}, {"branch": 1, "at": "q = (1/9, 0, 1/3)", "equivalent_wavevectors": 6, "frequency_cm-1": 26, "speed_km_per_s": 2.8, "lifetime_ps": 20, "percent_of_heat": 2.2}, {"branch": 2, "at": "q = (1/9, 0, 1/3)", "equivalent_wavevectors": 6, "frequency_cm-1": 29, "speed_km_per_s": 3.7, "lifetime_ps": 11, "percent_of_heat": 2.1}, {"branch": 2, "at": "q = (1/9, 1/9, 1/3)", "equivalent_wavevectors": 12, "frequency_cm-1": 40, "speed_km_per_s": 2.7, "lifetime_ps": 12, "percent_of_heat": 1.9}], "heat_capacity_weighted_anharmonic_linewidth_percent_of_frequency": 3.8, "cubic_forces_at_classical_thermal_displacements_percent_of_harmonic": 23, "four_phonon_percent_of_heat_carrying_phonons_scattering": 14, "tunnelling_percent_of_conductivity": 13}, "structure": {"cell": {"a": 5.271, "c": 22.7}, "sites": [["Ca", "3a", 0, 0, 0], ["Al", "6c", 0, 0, 0.4239], ["Sb", "6c", 0, 0, 0.2221], ["O", "3b", 0, 0, 0.5], ["O", "18f", -0.0004, 0.6311, 0.0654]], "relaxed_in": "r²SCAN", "starting_structure": "a calculated one, made by putting other elements into a structure from the Materials Project or the Crystallography Open Database and relaxing it with the learned potential PET-OMat"}, "ground_state": {"method": "r²SCAN", "program": "dft", "energy_above_hull_meV_per_atom": 54, "magnetic_order": "none"}, "notes_on_the_results": {"notes": ["The conductivity would be 15% higher without four-phonon scattering, and unchanged in the relaxation-time approximation.", "Our own correction for the longest sound waves, which phono3py's mesh samples poorly, gives 12% of the conductivity.", "The grains' walls are taken to scatter every phonon. The conductivity in grains includes 0.34 W/(m K) of tunnelling, which was calculated again with the walls' scattering added to the modes' widths. The values by axis within one grain include tunnelling.", "Tunnelling isn't calculated again for the mean values without four-phonon scattering and with one isotope of each element, but is held at 0.34 W/(m K).", "By the fitted force constants, the lowest optical mode at Γ is 55 cm⁻¹, moving the atoms mostly perpendicular to c, with 59% of its kinetic energy on Sb and 31% on O (30% on O2); and the lowest mode of the waves that double the cell, at q = (0, 0, 3/2), is 35 cm⁻¹, moving the atoms mostly perpendicular to c, with 61% of its kinetic energy on Sb and 26% on O (25% on O2). Under 40 cm⁻¹ the fit can be off by tens of cm⁻¹, and can hide a weak instability. A mode can be low because its atoms are heavy, so these shares needn't show which atom is held most loosely.", "A separate calculation of its harmonic spectrum, by frozen waves, found no imaginary mode at its own wavevectors."]}, "run_times": {"this_property": ["Drawing of randomly displaced supercells: 1 s on 4 vCPUs (Intel Xeon).", "r²SCAN single point, 58 runs: from 14 s (36 atoms, 2×2×2 k-mesh) to 28 s (60 atoms, 4 k-points) on 4 vCPUs (AMD EPYC), summing to 19 min.", "r²SCAN single point, 64 runs: from 7 s to 12 s (both of those: 60 atoms, 2×2×2 k-mesh) on 16 vCPUs (AMD EPYC), summing to 9.5 min.", "r²SCAN DFPT permittivity and Born charges with their ground state (12 atoms, 49 k-points, further k-points of its own for the field's response): 11 s on 16 vCPUs (AMD EPYC).", "phono3py and FourPhonon, phonon Boltzmann transport with three-phonon scattering and randomly sampled four-phonon processes, after a fit of force constants to given forces (12 atoms, 729 three-phonon q-points): 4.0 min on 16 vCPUs (AMD EPYC).", "Together these used 4.9 vCPU-hours."]}}